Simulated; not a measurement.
{"formula": "Na5At4Cl", "space_group": "I4/mmm", "property": "relaxed structure and formation energy", "method": {"name": "r²SCAN+rVV10", "program": "our DFT code", "known_error": "On compounds with a large volume per atom in our tests, it missed measured formation enthalpies by 0.06 eV per atom and volumes by 1.7% on average."}, "notes": ["A learned potential took the relaxation's first steps, and DFT finished it. No distortion of lower symmetry was looked for, except any that an order of spins or orbitals brings, so the crystal may be unstable against one.", "The values with spin–orbit coupling rest on a further run, with no atom moved. All the others leave it out. In our tests on six compounds, our DFT code and VASP differed by 0.01 eV per atom on average in the coupling's effect on the formation energy.", "The hull is built from a list of measured and predicted phases of these elements, in the same method. Most of those were relaxed by a learned potential and then loosely by DFT, which in a few left the potential's cell as it was.", "A label such as Na1 counts that element's sites, in the structure's order.", "The formation energy is relative to bcc Na, solid At₂ (a calculated form, as the solid has never been made) and Cl₂ molecules.", "Our list of phases has no other structure of this formula, so none was compared.", "Nearly all the compounds of At from which the hull is built are copies of like elements' compounds, so a missing competing phase is likelier than usual.", "Spin–orbit coupling, left out unless a result names it, is strong in At. In our r²SCAN tests it raised four astatides' formation energies by 0.2 eV per At atom, lowered KAtF₄'s by as much, and narrowed the astatides' gaps by up to 0.9 eV.", "Astatine has no stable isotope, so this crystal is radioactive.", "The gap in r²SCAN+rVV10 is typically 20 to 30% too narrow, by our tests.", "With spin–orbit coupling a gap in r²SCAN+rVV10 is usually too narrow, so it needn't be nearer the real one than the gap without."], "values": {"formation_energy_eV_per_atom": -1.399, "energy_above_hull_meV_per_atom": 39, "band_gap_eV": 3.28, "gap_is_direct": true, "least_direct_gap_eV": 3.28, "density_g_per_cm3": 4.93, "volume_Å3_per_atom": 33.35, "magnetic_order": "none", "formation_energy_with_spin_orbit_eV_per_atom": -1.305, "band_gap_with_spin_orbit_eV": 2.4, "least_direct_gap_with_spin_orbit_eV": 2.4, "dimensions_of_bonding": 3, "is_polar": false, "nearest_neighbours_Å": {"Na–Cl": 2.77, "Na–At": 3.11}, "neighbours": {"Na1": "2 At at 3.11 Å and 4 Cl at 3.23 Å [NaAt₂Cl₄ octahedron, uneven bonds]", "Na2": "6 At (4 at 3.23, 1 at 3.28 and 1 at 3.34 Å) [NaAt₆ octahedron, angles 87 to 93°]", "Na3": "1 Cl at 2.77 Å and 5 At (4 at 3.25 and 1 at 3.50 Å) [NaClAt₅ octahedron, angles 84 to 96°]", "At1": "6 Na (1 at 3.11, 4 at 3.25 and 1 at 3.34 Å)", "At2": "6 Na (4 at 3.23, 1 at 3.28 and 1 at 3.50 Å)", "Cl": "6 Na (2 at 2.77 and 4 at 3.23 Å, the nearest two 180° apart)"}, "lowest_mixture_of_other_formulas": [{"formula": "NaAt", "space_group": "Fm-3m", "share_of_atoms": 0.8, "formation_energy_eV_per_atom": -1.26, "structure_is_by_analogy": true}, {"formula": "NaCl", "space_group": "Fm-3m", "share_of_atoms": 0.2, "formation_energy_eV_per_atom": -2.147, "structure_is_from": "the Materials Project"}], "energy_above_that_mixture_meV_per_atom": 39}, "structure": {"cell": {"a": 4.566, "c": 31.992}, "sites": [["Na", "2a", 0, 0, 0], ["Na", "4e", 0, 0, 0.2014], ["Na", "4e", 0, 0, 0.4133], ["At", "4e", 0, 0, 0.0971], ["At", "4e", 0, 0, 0.3039], ["Cl", "2b", 0, 0, 0.5]], "relaxed_in": "r²SCAN+rVV10", "before_relaxation": {"source": "a guess, made by putting other elements into another crystal's structure, with its cell estimated from like compounds, by learned potentials and a fit to DFT's volumes", "space_group": "I4/mmm", "cell": {"a": 4.591, "c": 32.273}, "sites": [["Na", "2a", 0, 0, 0], ["Na", "4e", 0, 0, 0.2034], ["Na", "4e", 0, 0, 0.4164], ["At", "4e", 0, 0, 0.099], ["At", "4e", 0, 0, 0.3064], ["Cl", "2b", 0, 0, 0.5]]}}, "notes_on_the_results": {"notes": ["Through its 4 Cl, Na1 shares edges with 4 Na, and corners with 12 Na (Na–Cl–Na 90 to 180°). Through its 1 Cl, Na3 shares corners with 5 Na (Na–Cl–Na 90 to 180°). That count leaves out At.", "The relaxed crystal is itself among the listed phases, one built by analogy with a form of Na₅I₄Cl.", "No moments survive from a start with parallel spins.", "The band gap is direct, at Γ."]}, "run_times": {"relaxation_and_ground_state": ["The learned potential PET-MAD, first guess at the structure, which DFT may not use (10 atoms): 10 s on 4 vCPUs (Intel Xeon).", "Our DFT code, r²SCAN+rVV10 single point, 3 runs (10 atoms): from 19 s (25 k-points) to 47 s (25 k-points, spin-polarised) on 4 vCPUs (Intel Xeon), summing to 97 s.", "Our DFT code, r²SCAN+rVV10 relaxation (10 atoms, 25 k-points, 10 steps): 2.5 min on 4 vCPUs (Intel Xeon).", "Our DFT code, r²SCAN+rVV10 single point with band energies (10 atoms, 25 k-points, bands at 49 k-points): 12 s on 16 vCPUs (Intel Xeon).", "Our DFT code, r²SCAN+rVV10 single point with band energies, 3 runs (10 atoms, 25 k-points): from 23 s to 30 s (both of those: bands at 4 k-points) on 4 vCPUs (Intel Xeon), summing to 77 s.", "Our DFT code, r²SCAN+rVV10+SOC single point with band energies, 2 runs (10 atoms, 25 k-points): 43 s (bands at 8 k-points) and 3.0 min (with a search for the band edges over many further k-points) on 16 vCPUs (Intel Xeon).", "Together these used 86 vCPU-minutes."]}}